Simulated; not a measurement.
{"formula": "Li3Mg2SbS6", "space_group": "C2/m", "property": "refractive index and optical absorption", "method": {"name": "r²SCAN by independent particles, moved to HSE06's gap, without excitons, local fields, phonons or spin–orbit coupling", "program": "dft", "known_error": "In our tests on 54 crystals with direct gaps over 1.2 eV, it missed the refractive index measured below the gap by 3% on average, while Abbe numbers were about a quarter too high, and absorption near the edge was often only half the measured."}, "notes": ["If p, d or f levels of Sb form a band edge, spin–orbit coupling mixes them, which can brighten a weak or forbidden transition, though not one that parity forbids.", "The onsets share the error of HSE06's gap. In our tests on 150 semiconductors to which it gave 1 to 4 eV, HSE06 missed the measured gap by 0.3 eV on average, and was up to about 1 eV too narrow in ionic ones.", "Coordinates of k are in the reciprocal axes of the conventional cell.", "The remaining notes are on the crystal's structure and ground state.", "The gap in r²SCAN is typically 20 to 30% too narrow, by our tests."], "caution": "Some of these results are doubtful; see the notes after them.", "values": {"refractive_index_at_long_wavelengths": 2.42, "electronic_permittivity": 5.84, "refractive_index_at_589_nm": 2.68, "refractive_index_at_589_nm_by_polarisation": {"at 31° from c": 2.61, "at 12° from a": 2.71, "along b": 2.73}, "birefringence_at_long_wavelengths": 0.057, "birefringence_at_589_nm": 0.117, "abbe_number": null, "onset_of_direct_absorption_at_1_per_μm_eV": 2.27, "onset_above_band_gap_eV": 0.41, "onset_of_direct_absorption_at_10_per_μm_eV": 2.4, "direct_absorption_at_589_nm_per_μm": 0.13, "efficiency_of_an_ideal_solar_cell_0.5_μm_thick_by_direct_absorption_percent": 14.6}, "structure": {"cell": {"a": 6.375, "b": 11.073, "c": 6.455, "beta": 108.94}, "sites": [["Li", "2a", 0, 0, 0], ["Li", "4g", 0, 0.3507, 0], ["Mg", "4h", 0, 0.1684, 0.5], ["Sb", "2d", 0, 0.5, 0.5], ["S", "4i", 0.2529, 0, 0.7326], ["S", "8j", 0.2375, 0.3399, 0.739]], "relaxed_in": "r²SCAN", "starting_structure": "a guess, made by putting other elements into another crystal's structure, and relaxing or resizing it with learned potentials"}, "ground_state": {"method": "r²SCAN", "program": "dft", "energy_above_hull_meV_per_atom": 16, "magnetic_order": "none"}, "notes_on_the_results": {"notes": ["Every transition is moved up by 0.57 eV, which makes the least direct gap 1.99 eV, as in HSE06. The band gap in HSE06 is 1.85 eV, and without phonons nothing is absorbed between the two.", "The transition across r²SCAN's least direct gap, at a point near k = (0.65, 0.02, −0.55), is weak: its Kane energy 2|p|²/m is 0.01 eV, as a mean over polarisations. No transition at that point up to 3.0 eV higher has a mean Kane energy of 1 eV.", "The polarisations' onsets lie close together: their spread, from where one reaches 1 per μm to where all do, is 0.04 eV.", "Up to 9 eV, the mean ε₂, smoothed by 0.1 eV, has peaks of 2.0 at 2.5 eV, 3.2 at 3.7 eV and 12 at 6.6 eV.", "Light of 589 nm lies above the direct gap, so the index there is the real part of a complex one, which we haven't tested and which can change fast with the wavelength. The mean index rises by 0.0120 from 656 to 486 nm, for an Abbe number of 140.8, which doesn't count, since the crystal absorbs at or near those wavelengths.", "Sunlight (AM1.5G) offers 18.1 mA/cm² above the band gap of 1.85 eV, of which a film 500 nm thick on a mirror, with no reflection at its front, absorbs 10.3 by direct transitions. With only the radiative loss of a perfect absorber with that gap, a film's efficiency would be 14.6%."]}, "run_times": {"this_property": ["HSE06 single point with band energies (12 atoms, 80 k-points, bands at 8 k-points): 21 s on 16 vCPUs (AMD EPYC).", "r²SCAN single point with independent-particle optics (12 atoms, 100 k-points, 84 bands, k·p interpolation between the k-points): 68 s on 4 vCPUs (Intel Xeon).", "r²SCAN single point with independent-particle optics (12 atoms, 100 k-points, 1 k-point for the optics, 17 empty bands): 21 s on 4 vCPUs (Intel Xeon).", "Together these used 12 vCPU-minutes."]}}